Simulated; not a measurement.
{"material": "amorphous Hf₅₃La₃₈Zr₉ oxide", "nominal_atomic_percent": {"Hf": 18.86, "La": 13.52, "O": 64.41, "Zr": 3.2}, "how_its_cells_were_made": "The learned potential PET-MAD-S 1.6 cooled 6 melts of about 101 atoms (starting temperature 4400 to 4500 K) at 97 to 99 K/ps, with its pressure corrected to DFT's, to 45% of their starting temperature, and then to 300 K in a few ps. VASP, in r²SCAN+rVV10 without spin, then relaxed each glass's atoms and volume at 0 K. Springs kept the hot anions from pairing. So fast a quench leaves more disorder than a real glass has, and the composition may really crystallise or unmix.", "cell": "Number 6 of 6. One cell's values scatter about the glass's.", "atoms_in_the_cell": {"Hf": 19, "La": 14, "O": 65, "Zr": 3}, "structure": {"method": "A learned potential's quench, last relaxed in r²SCAN+rVV10 by our DFT code.", "cubic_cell_side_angstrom": 11.3, "positions_angstrom": {"Hf": [[3.51, 4.02, 7.99], [9.21, 8.9, 5.73], [0.65, 6.12, 6.93], [6.64, 10.01, 10.52], [6.83, 0.61, 4.81], [4.87, 1.08, 0.44], [2.28, 7.42, 1.36], [0.7, 9.25, 7.41], [6.41, 4.17, 10.4], [0.89, 1.86, 0.55], [10.65, 9.9, 10.76], [0.44, 6.93, 10.3], [1.28, 4.31, 3.59], [6.68, 7.01, 0.8], [6.47, 9.21, 6.97], [2.33, 10.38, 1.31], [7.45, 6.61, 4.11], [8.38, 10.23, 2.03], [6.08, 5.28, 6.87]], "La": [[3.5, 6.56, 4.76], [4.56, 0.53, 8.36], [9.38, 4.86, 1.22], [3.18, 1.69, 3.5], [5.73, 3.95, 3.09], [10.82, 3.39, 9.05], [3.16, 4.32, 0.34], [8.65, 6.59, 8.58], [10.68, 7.73, 2.91], [9.44, 3.95, 5.19], [1.25, 1.39, 6.68], [9.07, 0.18, 8.02], [10.63, 0.53, 3.96], [4.11, 7.38, 8.99]], "O": [[10.82, 10.33, 6.05], [7.13, 4.67, 8.61], [8.65, 10.62, 10.62], [3.9, 5.86, 7.06], [3.83, 8.7, 1.23], [0.31, 6.71, 1.02], [4.42, 2.67, 1.58], [2.09, 8.35, 6.03], [1.29, 9.2, 11.22], [1.35, 7.44, 8.48], [9.96, 9.27, 1.27], [4.14, 11.07, 2.16], [8.79, 2.01, 9.48], [6.83, 9.13, 1.18], [8.39, 8.74, 7.62], [10.3, 5.08, 7.24], [3.24, 3.94, 4.22], [6.8, 0.42, 0.61], [10.18, 8.07, 9.96], [9.23, 0.69, 2.04], [8.53, 1.72, 4.76], [1.53, 4.5, 7.8], [5.65, 5.65, 4.85], [4.25, 8.86, 4.35], [2.24, 10.66, 7.51], [10.7, 4.94, 3.2], [7.11, 8.33, 5.22], [11.0, 10.33, 8.76], [1.66, 3.17, 1.94], [10.53, 5.43, 10.04], [5.53, 1.92, 4.1], [10.44, 1.98, 7.17], [2.96, 2.09, 7.94], [10.69, 7.79, 6.79], [1.1, 0.42, 2.21], [6.74, 10.59, 3.34], [4.78, 10.74, 10.45], [9.34, 7.16, 4.67], [9.37, 9.77, 3.76], [7.59, 3.21, 0.48], [2.52, 6.57, 10.82], [6.13, 8.03, 10.35], [0.57, 2.65, 4.56], [1.21, 5.78, 5.08], [4.47, 9.2, 7.56], [1.53, 8.84, 2.6], [7.79, 5.83, 10.9], [6.71, 10.61, 8.58], [6.21, 7.18, 7.68], [2.34, 0.12, 4.96], [7.9, 4.67, 3.39], [7.87, 5.46, 6.02], [10.92, 0.6, 10.94], [4.42, 4.84, 9.58], [5.16, 3.48, 7.03], [5.31, 11.05, 6.05], [5.26, 2.34, 10.21], [8.31, 6.99, 2.11], [5.51, 5.27, 0.71], [2.6, 5.85, 2.48], [10.34, 2.89, 0.49], [1.54, 3.13, 10.44], [7.91, 10.65, 6.08], [2.7, 0.77, 0.17], [5.8, 7.24, 2.73]], "Zr": [[3.36, 9.92, 5.85], [8.76, 1.52, 0.09], [5.23, 9.27, 2.68]]}}, "density": {"method": "The volume that VASP's r²SCAN+rVV10 gave after the learned potential's quench.", "known_error": "It was 4% from the measured density (root mean square) in 45 oxide glasses and dense films.", "g_per_cm3": 7.65}, "thermal_conductivity": {"method": "Calculated by the harmonic theory of Allen and Feldman, in r²SCAN+rVV10 without spin, by our plane-wave PAW DFT code. That relaxed the cell's atoms again at its volume, to 0.003 eV/Å, and found its force constants by perturbation theory, at 500 eV and Γ. They were interpolated to 4×4×4 wavevectors, with the long-ranged forces of the Born charges. A mode's diffusivity sums its couplings to the others by the heat flux, and we gave that sum's delta function a Gaussian's standard deviation of 0.98 meV, which is four spacings of the lower half of the modes. The modes have Bose–Einstein statistics, and the structure is frozen at every temperature. Anharmonicity, the long free paths of sound waves, any electrons' heat and a film's interfaces are left out.", "known_error": "It usually reads low, and it failed its check on films. For about 55 bulk oxide glasses at room temperature, it gave a median 0.8 of the measured value, and 0.65 to 1.1 for eight in ten. About a quarter of those were measured as diffusivities, which we multiplied by our own heat capacities. For 19 oxide and nitride films the median was 0.8 too, but that range was 0.5 to 1.6, and it predicted the changes between one laboratory's films no better than assuming none. In–Zn and In–Ga–Zn oxides read 0.45 to 0.75, and no oxide of Hf or Zr could be checked. Other temperatures are nearly unchecked, and the cold values can be much lower still, as Si₃N₄'s was at 100 K.", "cautions": ["Some of these results are doubtful; see the notes after them."], "at_300_k_w_per_m_k": 0.749, "along_x_y_and_z_at_300_k_w_per_m_k": [0.731, 0.805, 0.71], "by_temperature_w_per_m_k": {"100 K": 0.392, "150 K": 0.53, "200 K": 0.63, "250 K": 0.7, "300 K": 0.749, "400 K": 0.808, "500 K": 0.84, "600 K": 0.859}, "notes_on_the_results": {"cautions": ["In this cell, some interpolated modes away from Γ are imaginary, and are left out."]}}, "dielectric_response": {"method": "Perturbation theory in r²SCAN+rVV10 by our DFT code, on a shifted 2×2×2 mesh, with the ions' part from the harmonic modes at Γ. One soft mode can dominate that part in a cell.", "known_error": "These weren't themselves checked against measurements. In 356 oxide cells both constants were a median 2% above those of a method in VASP, whose static constant erred by about 25% against measured oxides. That one was 1.6 to 1.8 times too high for five of nine films with much La or Zr, and only 0.4 to 0.6 of the four highest measured constants, those of Nb₂O₅, SrTa₂O₆, LaLuO₃ and a bismuth borate.", "electronic_dielectric_constant": 4.24, "static_dielectric_constant": 22.8, "mean_born_charges_e": {"Hf": 4.81, "La": 4.23, "O": -2.55, "Zr": 5.03}}, "run_times": ["r²SCAN+rVV10 relaxation, perturbation theory with a field and Allen–Feldman sums in our DFT code (101 atoms): 956 s on 16 vCPUs (AMD EPYC)."]}